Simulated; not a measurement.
{"subject": "Diffusion of N along the coincidence interface of Ir(111) with N-terminated TiN(111)", "series": ["Solutes and the host's own atoms diffusing along the coincidence interface of Ir(111) with N-terminated TiN(111), in which the moving element changes", "Diffusion of N along interfaces of Ir (fcc), in which the liner or cap changes"], "method": "Plane-wave PAW r²SCAN, at a cutoff of 570 eV, with no spin–orbit coupling, zero-point energy, tunnelling or entropy. The periodic cell has 184 sites and one defect, 10.9 Å from its images. Its size is fixed, as are the atoms at its second interface, 12.8 Å away through the Ir and 9.0 Å on the other side. The perfect crystal's cell has 108 sites, and meshes that are about as dense. A learned potential proposed the defect's forms and the hops between them, some of several atoms at once, from 4.5 Å into the Ir, where heights are negative, to 1.0 Å beyond the interface. The guest wasn't tried on the sites of the TiN or inside that, where it may lie lower. An optimiser of ours then relaxed on r²SCAN's forces the forms that might be lowest, and the forms and saddles of the lowest routes, aiming at 0.03 eV/Å, on 4 k-points and with a Gaussian smearing of 0.25 eV. Those runs had no spin. Hops in which atoms pass from site to site in a ring round the cell were left out. Each relaxed hop was traced from end to end, in steps that move no atom by more than about 1 Å, so a short one may have no points but its ends and its top. No frequencies were calculated. Each energy is a single point on 25 k-points, with a search for lower electronic states, extrapolated from a smearing of 0.15 eV. There the program solves a few k-points and interpolates to the rest, and the search's trials take a coarser mesh. The other methods are such single points on r²SCAN's deciding structures, on 25 k-points, scaled to their own volume of Ir: PBEsol (480 eV, lengths × 0.9959) and RPBE (480 eV, lengths × 1.011). Lengths, charges and moments are r²SCAN's. A route is a chain of hops that carries N on without end, at least partly along the named direction, and its migration barrier is its highest point over that defect's lowest form. Each activation energy counts from the lowest state in its own cell, so where the interface binds the mover it can have a higher one than the crystal and still carry more. An activation energy adds the cost of forming that defect from the lowest state of N in the same cell, with the host's atoms taken from or given to the perfect crystal. N was made to travel only as an interstitial.", "known_errors": "In random cases without a gap, a second search, twice as hard and on another potential, changed the easiest direction's value by 0.03 eV on average (2% of the mean value), and by over 0.1 eV in 4 of 32, and the other direction's by 0.02 eV on average (1% of the mean value), and by over 0.1 eV in 3 of 32. In tests, mostly of metals' grain boundaries, a new search in a cell of about twice the area changed the easiest direction's value by 0.15 eV on average (8% of the mean value), and by over 0.1 eV in 7 of 12, and the other direction's by 0.13 eV on average (6% of the mean value), and by over 0.1 eV in 3 of 11. One ordered boundary or interface at 0 K isn't a real one, which is more disordered and has many routes.", "lab_check": "This sort missed its lab check, of activation energies along wires' interfaces. Differences between liners or caps were off by 0.39 eV, or 128% of their measured size. Real liners and caps are often amorphous, and ours are crystals.", "clean_interface": {"method": "r²SCAN", "surface_cells_of_wire_and_partner": [16, 13], "angle_between_their_shortest_lattice_vectors_deg": 13.9, "wire_strain_percent": 0, "partner_principal_strains_percent": [0.8, 0.8], "wire_thickness_A": 12.8, "partner_thickness_A": 8.9, "wire_atoms_in_a_full_layer": 16, "wire_atoms_added_at_the_interface": -3, "wires_outer_layers": [{"atoms": 13, "spacing_from_the_partners_first_layer_A": 1.87}], "pairs_across_the_interface": {"Ir-N": {"shortest_A": 1.98, "within_2.54_A": {"pairs_per_nm2": 12.7, "mean_A": 2.0}}, "Ir-Ti": {"shortest_A": 2.95, "within_3.61_A": {"pairs_per_nm2": 29.3, "mean_A": 3.27}}}, "work_of_separation_J_m2": 2.52, "parted_face": "The faces keep the interface's own arrangement or number of atoms, so they aren't both perfect.", "work_of_adhesion_against_a_perfect_face_J_m2": 1.86, "work_of_parting_one_layer_within_the_wire_J_m2": 4.74, "found_by": "learned potentials' searches over translations and the number of the wire's atoms, with the lowest forms relaxed in r²SCAN. The orientation and termination were chosen, and the interface was kept sharp."}, "in_the_perfect_crystal": [{"defect": "N on a site", "searched": {"PET-MAD": {"starts": 5, "forms": 1}, "r²SCAN": {"forms": 1}}, "forms": [{"form": "A", "N": {"neighbours_A": {"Ir": [1.96, 1.96, 1.96]}, "next_atom_beyond_those_A": 2.94, "Voronoi_volume_A3": 13.2, "from_the_nearest_Ir_site_A": 1.08, "Bader_charge_e": -0.76}, "over_the_lowest_form_eV": {"r²SCAN": 0.0}}], "lowest_form_over_the_lowest_state_of_N_here_eV": {"r²SCAN": 0.93, "PBEsol": 0.96, "RPBE": 0.81}}, {"defect": "N as an interstitial", "searched": {"PET-MAD": {"starts": 23, "forms": 2, "paths": 8}, "r²SCAN": {"forms": 2, "paths": 1}}, "forms": [{"form": "A", "N": {"neighbours_A": {"Ir": [1.9, 1.9, 1.9, 1.9]}, "next_atom_beyond_those_A": 3.2, "Voronoi_volume_A3": 10.3, "Bader_charge_e": -0.93}, "over_the_lowest_form_eV": {"r²SCAN": 0.0}}, {"form": "B", "N": {"neighbours_A": {"Ir": [2.04, 2.04, 2.04, 2.04, 2.04, 2.04]}, "next_atom_beyond_those_A": 3.37, "Voronoi_volume_A3": 8.5, "Bader_charge_e": -1.0}, "over_the_lowest_form_eV": {"r²SCAN": 1.35}}], "lowest_form_over_the_lowest_state_of_N_here_eV": {"r²SCAN": 0.0, "PBEsol": 0.0, "RPBE": 0.0}, "main_hops": [{"hop": 1, "between_forms": ["A", "B"], "atoms_that_move_A": [["N", 1.67]], "N_at_the_top": {"neighbours_A": {"Ir": [1.84, 1.84, 1.89]}, "next_atom_beyond_those_A": 2.37, "Voronoi_volume_A3": 9.4, "Bader_charge_e": -0.89}, "top_over_its_two_ends_eV": {"r²SCAN": [2.26, 0.91]}, "top_over_the_lowest_form_eV": {"r²SCAN": 2.26}}], "lowest_route_in_any_direction": {"hops_in_a_repeat": 2, "repeat_A": 2.72, "highest_hop": 1, "migration_barrier_eV": {"r²SCAN": 2.26, "PBEsol": 2.1, "RPBE": 2.01}}}], "at_the_interface": [{"defect": "N on a site", "searched": {"PET-MAD": {"starts": 45, "forms": 29}, "r²SCAN": {"forms": 1}}, "forms": [{"form": "A", "N": {"height_A": -1.9, "neighbours_A": {"Ir": [1.95, 2.0, 2.03, 2.03]}, "next_atom_beyond_those_A": 3.21, "Voronoi_volume_A3": 14.6, "from_the_nearest_Ir_site_A": 1.66, "Bader_charge_e": -0.84}, "over_the_lowest_form_eV": {"r²SCAN": 0.0}}], "lowest_form_over_the_lowest_state_of_N_here_eV": {"r²SCAN": 0.81, "PBEsol": 0.89, "RPBE": 0.46}}, {"defect": "N as an interstitial", "searched": {"PET-MAD": {"starts": 224, "forms": 186, "paths": 671}, "r²SCAN": {"forms": 25, "paths": 16, "further_tops_looked_at": 30}}, "forms": [{"form": "A", "N": {"height_A": -1.31, "neighbours_A": {"Ir": [1.89, 1.92, 1.93]}, "next_atom_beyond_those_A": 2.63, "Voronoi_volume_A3": 13.6, "Bader_charge_e": -0.76}, "atoms_between_sites": ["Ir", "N"], "host_atoms_well_off_their_sites": 1, "over_the_lowest_form_eV": {"r²SCAN": 0.0}}, {"form": "B", "N": {"height_A": -1.3, "neighbours_A": {"Ir": [1.89, 1.91, 1.93]}, "next_atom_beyond_those_A": 2.59, "Voronoi_volume_A3": 13.6, "Bader_charge_e": -0.77}, "atoms_between_sites": ["Ir", "Ir", "N"], "host_atoms_well_off_their_sites": 2, "over_the_lowest_form_eV": {"r²SCAN": 0.08}}, {"form": "C", "N": {"height_A": -1.3, "neighbours_A": {"Ir": [1.88, 1.92, 1.93]}, "next_atom_beyond_those_A": 2.56, "Voronoi_volume_A3": 13.6, "Bader_charge_e": -0.77}, "atoms_between_sites": ["Ir", "Ir", "N"], "host_atoms_well_off_their_sites": 2, "over_the_lowest_form_eV": {"r²SCAN": 0.13}}, {"form": "D", "N": {"height_A": -1.25, "neighbours_A": {"Ir": [1.94, 1.98, 2.01, 2.02]}, "next_atom_beyond_those_A": 2.62, "Voronoi_volume_A3": 11.6, "Bader_charge_e": -0.84}, "over_the_lowest_form_eV": {"r²SCAN": 0.36}}, {"form": "E", "N": {"height_A": -1.27, "neighbours_A": {"Ir": [1.92, 1.95, 1.95, 1.97]}, "next_atom_beyond_those_A": 2.56, "Voronoi_volume_A3": 9.9, "Bader_charge_e": -0.86}, "over_the_lowest_form_eV": {"r²SCAN": 0.52}}, {"form": "F", "N": {"height_A": -1.25, "neighbours_A": {"Ir": [1.93, 1.99, 1.99, 2.14]}, "next_atom_beyond_those_A": 2.64, "Voronoi_volume_A3": 11.7, "Bader_charge_e": -0.85}, "atoms_between_sites": ["Ir", "Ir", "N"], "host_atoms_well_off_their_sites": 2, "over_the_lowest_form_eV": {"r²SCAN": 0.79}}, {"form": "G", "N": {"height_A": -1.9, "neighbours_A": {"Ir": [1.96, 1.97, 2.0]}, "next_atom_beyond_those_A": 2.73, "Voronoi_volume_A3": 13.4, "Bader_charge_e": -0.8}, "atoms_between_sites": ["Ir", "N"], "host_atoms_well_off_their_sites": 1, "over_the_lowest_form_eV": {"r²SCAN": 0.9}}, {"form": "H", "N": {"height_A": -1.69, "neighbours_A": {"Ir": [1.87, 1.94, 1.96, 2.06]}, "next_atom_beyond_those_A": 2.61, "Voronoi_volume_A3": 11.4, "Bader_charge_e": -0.9}, "over_the_lowest_form_eV": {"r²SCAN": 1.13}}, {"form": "I", "N": {"height_A": -1.25, "neighbours_A": {"Ir": [1.91, 1.97, 1.97, 2.05]}, "next_atom_beyond_those_A": 2.55, "Voronoi_volume_A3": 9.6, "Bader_charge_e": -0.87}, "over_the_lowest_form_eV": {"r²SCAN": 1.15}}], "lowest_form_over_the_lowest_state_of_N_here_eV": {"r²SCAN": 0.0, "PBEsol": 0.0, "RPBE": 0.0}, "main_hops": [{"hop": 1, "between_forms": ["F", "C"], "atoms_that_move_A": [["N", 2.15], ["Ir", 1.41]], "N_at_the_top": {"height_A": -1.34, "neighbours_A": {"Ir": [1.98, 2.09, 2.09, 2.37, 2.39]}, "next_atom_beyond_those_A": 2.74, "Voronoi_volume_A3": 11.2, "Bader_charge_e": -0.81}, "top_over_its_two_ends_eV": {"r²SCAN": [0.63, 1.29]}, "top_over_the_lowest_form_eV": {"r²SCAN": 1.42}}, {"hop": 2, "between_forms": ["F", "E"], "atoms_that_move_A": [["Ir", 1.73], ["Ir", 1.51]], "Ir_at_the_top": {"height_A": -0.94, "neighbours_A": {"N": [1.97]}, "next_atom_beyond_those_A": 2.48, "Voronoi_volume_A3": 15.3, "Bader_charge_e": 0.24}, "top_over_its_two_ends_eV": {"r²SCAN": [0.65, 0.91]}, "top_over_the_lowest_form_eV": {"r²SCAN": 1.43}}, {"hop": 3, "between_forms": ["G", "I"], "atoms_that_move_A": [["Ir", 2.01], ["N", 1.33]], "N_at_the_top": {"height_A": -1.46, "neighbours_A": {"Ir": [1.88, 2.0, 2.02, 2.27, 2.34]}, "next_atom_beyond_those_A": 2.69, "Voronoi_volume_A3": 10.1, "Bader_charge_e": -0.86}, "top_over_its_two_ends_eV": {"r²SCAN": [0.57, 0.33]}, "top_over_the_lowest_form_eV": {"r²SCAN": 1.47}}, {"hop": 4, "between_forms": ["D", "H"], "atoms_that_move_A": [["N", 2.03]], "N_at_the_top": {"height_A": -1.55, "neighbours_A": {"Ir": [1.83, 1.88, 1.93]}, "next_atom_beyond_those_A": 2.41, "Voronoi_volume_A3": 12.6, "Bader_charge_e": -0.85}, "top_over_its_two_ends_eV": {"r²SCAN": [1.23, 0.47]}, "top_over_the_lowest_form_eV": {"r²SCAN": 1.59}}], "lowest_route_along_[-101]": {"hops_in_a_repeat": 16, "repeat_A": {"[-101]": 5.44, "[1-21]": 9.42}, "highest_hop": 4, "migration_barrier_eV": {"r²SCAN": 1.59, "PBEsol": 1.57, "RPBE": 1.36}}, "lowest_route_along_[1-21]": {"hops_in_a_repeat": 16, "repeat_A": {"[-101]": 5.44, "[1-21]": 9.42}, "highest_hop": 4, "migration_barrier_eV": {"r²SCAN": 1.59, "PBEsol": 1.57, "RPBE": 1.36}}}], "result": {"in the perfect crystal": {"carried_in_r²SCAN_by": "N as an interstitial", "activation_energy_eV": {"r²SCAN": 2.26, "PBEsol": 2.1, "RPBE": 2.01}}, "along [-101]": {"carried_in_r²SCAN_by": "N as an interstitial", "activation_energy_eV": {"r²SCAN": 1.59, "PBEsol": 1.57, "RPBE": 1.36}}, "along [1-21]": {"carried_in_r²SCAN_by": "N as an interstitial", "activation_energy_eV": {"r²SCAN": 1.59, "PBEsol": 1.57, "RPBE": 1.36}}, "segregation_energy_eV_negative_if_bound": {"r²SCAN": -1.94, "PBEsol": -2.05, "RPBE": -1.83}, "easiest_top_over_the_lowest_state_in_the_perfect_crystal_eV": {"r²SCAN": -0.35, "PBEsol": -0.48, "RPBE": -0.47}, "easiest_direction_less_the_perfect_crystal_eV": {"r²SCAN": -0.67, "PBEsol": -0.54, "RPBE": -0.65}, "agreement": "The methods agree on the sign. In r²SCAN, PBEsol and RPBE the activation energy is lower along the interface. They span 0.13 eV, or 19% of the largest.", "with_the_segregation_energy_counted": {"about": "That difference plus the segregation energy is the change in the activation energy of the flux of N, while it's dilute and in equilibrium with the perfect crystal. A strongly bound one soon fills its sites, and then gains less.", "easiest_direction_less_the_perfect_crystal_eV": {"r²SCAN": -2.61, "PBEsol": -2.58, "RPBE": -2.48}, "agreement": "The methods agree on the sign. In r²SCAN, PBEsol and RPBE that flux has a lower activation energy along the interface. They span 0.13 eV, or 5% of the largest."}, "log10_rates": {"about": "The common logarithm of (kT/h) exp(−E/kT), per second, with that activation energy as E. The prefactor is assumed, and entropies and correlation are left out, so it may be off by a few powers of ten.", "at_100_C": {"easiest direction": {"r²SCAN": -8.6, "PBEsol": -8.3, "RPBE": -5.5, "spread": 3.1}, "perfect crystal": {"r²SCAN": -17.6, "PBEsol": -15.5, "RPBE": -14.3, "spread": 3.3}}, "at_400_C": {"easiest direction": {"r²SCAN": 1.2, "PBEsol": 1.4, "RPBE": 3.0, "spread": 1.8}, "perfect crystal": {"r²SCAN": -3.8, "PBEsol": -2.6, "RPBE": -1.9, "spread": 1.9}}}}, "structures": {"of": "N as an interstitial, at the interface, relaxed in r²SCAN", "cell_A": [[10.8748, 0.0, 0.0], [-5.4374, 9.4178, 0.0], [0.0246, 1.0838, 21.7513]], "interface_at_z_A": 10.88, "symbols": "Ir Ir Ir Ir Ir Ir Ir Ir Ir Ir Ir Ir Ir Ir Ir Ir Ti Ti Ti Ti Ti Ti Ti Ti Ti Ti Ti Ti Ti N N N N N N N N N N N N N Ir Ir Ir Ir Ir Ir Ir Ir Ir Ir Ir Ir Ir Ir Ir Ir Ir Ir Ir Ir Ir Ir Ir Ir Ir Ir Ir Ir Ir Ir Ir Ir Ir Ir Ir Ir Ir Ir Ir Ir Ir Ir Ir Ir Ir Ir Ir Ir Ir Ir Ir Ir Ir Ir Ir Ir Ir Ir Ir Ir Ir Ir Ir Ir Ir Ir Ir Ir Ir Ir Ir Ir Ir Ir Ir Ir Ir N N N N N N N N N N N N N Ti Ti Ti Ti Ti Ti Ti Ti Ti Ti Ti Ti Ti N N N N N N N N N N N N N Ti Ti Ti Ti Ti Ti Ti Ti Ti Ti Ti Ti Ti N N N N N N N N N N N N N N", "lowest_form_A": [[5.29, 10.16, 20.67], [9.23, 3.09, 20.64], [7.95, 5.56, 20.82], [6.76, 7.88, 20.67], [-2.85, 10.26, 20.67], [1.11, 3.15, 20.68], [-0.32, 5.43, 20.66], [-1.41, 7.91, 20.64], [-0.14, 10.37, 20.66], [3.84, 3.27, 20.67], [2.39, 5.57, 20.67], [1.18, 7.92, 20.71], [2.51, 10.25, 20.71], [6.53, 3.37, 20.66], [5.17, 5.69, 20.64], [3.86, 7.93, 20.71], [-1.74, 6.81, 17.89], [-3.87, 8.96, 17.81], [6.26, 5.95, 17.87], [-0.41, 1.74, 17.83], [4.16, 8.18, 17.8], [3.39, 5.27, 17.8], [8.43, 3.88, 17.87], [7.55, 0.94, 17.8], [1.25, 7.51, 17.8], [0.48, 4.67, 17.81], [5.47, 3.04, 17.79], [-0.9, 9.64, 17.83], [2.5, 2.42, 17.76], [-3.46, 7.29, 18.78], [5.38, 9.48, 18.75], [4.62, 6.47, 18.8], [8.8, 2.2, 18.81], [2.51, 8.69, 18.97], [1.76, 5.81, 18.75], [6.7, 4.22, 18.77], [5.82, 1.37, 18.75], [-0.46, 7.97, 18.8], [-1.16, 5.14, 18.77], [3.79, 3.55, 18.68], [-2.59, 10.16, 18.69], [0.88, 2.96, 18.69], [-4.25, 8.41, 1.1], [-0.22, 1.32, 1.11], [-1.59, 3.66, 1.15], [-2.88, 6.08, 1.15], [-1.55, 8.44, 1.12], [2.51, 1.35, 1.09], [1.12, 3.68, 1.11], [-0.18, 6.04, 1.11], [1.14, 8.42, 1.13], [5.2, 1.39, 1.11], [3.84, 3.72, 1.11], [2.5, 6.04, 1.14], [3.88, 8.41, 1.13], [7.9, 1.33, 1.1], [6.54, 3.73, 1.14], [5.23, 6.09, 1.1], [-2.91, 7.64, 3.33], [1.15, 0.59, 3.32], [-0.22, 2.93, 3.32], [-1.56, 5.28, 3.36], [-0.2, 7.65, 3.34], [3.86, 0.59, 3.35], [2.5, 2.94, 3.34], [1.16, 5.29, 3.34], [2.52, 7.64, 3.32], [6.58, 0.58, 3.31], [5.23, 2.94, 3.37], [3.88, 5.29, 3.31], [5.25, 7.64, 3.31], [9.3, 0.57, 3.31], [7.94, 2.92, 3.34], [6.61, 5.28, 3.32], [-1.55, 6.86, 5.56], [-2.92, 9.23, 5.55], [1.17, 2.18, 5.54], [-0.18, 4.52, 5.56], [1.17, 6.87, 5.56], [-0.21, 9.22, 5.56], [3.87, 2.17, 5.56], [2.54, 4.54, 5.56], [3.89, 6.88, 5.54], [2.51, 9.22, 5.54], [6.58, 2.15, 5.56], [5.26, 4.52, 5.55], [6.61, 6.86, 5.53], [5.24, 9.22, 5.51], [9.32, 2.15, 5.54], [7.98, 4.5, 5.57], [-0.17, 6.12, 7.78], [-1.59, 8.47, 7.79], [2.52, 1.44, 7.76], [1.24, 3.79, 7.79], [2.59, 6.14, 7.76], [1.13, 8.5, 7.78], [5.19, 1.41, 7.8], [3.96, 3.78, 7.78], [5.31, 6.09, 7.76], [3.95, 8.5, 7.7], [7.93, 1.38, 7.75], [6.62, 3.69, 7.78], [-2.9, 6.05, 7.78], [-4.25, 8.44, 7.71], [-0.15, 1.41, 7.71], [-1.51, 3.7, 7.78], [1.3, 5.48, 9.94], [-0.26, 7.73, 9.94], [3.49, 0.6, 9.97], [2.81, 3.19, 9.96], [2.58, 7.95, 9.97], [6.42, 0.76, 9.93], [6.67, 5.06, 9.92], [4.07, 5.62, 9.98], [-4.93, 9.58, 9.96], [8.22, 2.73, 9.96], [-1.47, 5.23, 9.93], [-3.06, 7.56, 9.91], [0.06, 2.88, 9.94], [8.73, 2.11, 11.8], [6.63, 4.35, 11.79], [5.88, 1.36, 11.76], [4.56, 6.46, 11.77], [3.66, 3.52, 11.76], [2.9, 0.64, 11.86], [2.51, 8.64, 11.85], [1.59, 5.7, 11.9], [0.74, 2.82, 11.82], [5.39, 9.37, 11.88], [-0.42, 7.9, 11.91], [-1.33, 5.06, 11.91], [-3.39, 7.23, 11.86], [-0.92, 3.33, 12.76], [7.86, 5.54, 12.79], [7.07, 2.65, 12.69], [5.78, 7.67, 12.76], [4.91, 4.75, 12.67], [4.2, 1.84, 12.66], [3.73, 9.87, 12.85], [2.87, 6.93, 12.73], [2.0, 3.99, 12.76], [1.22, 1.12, 12.77], [0.85, 9.12, 12.79], [-0.05, 6.21, 12.82], [-2.1, 8.39, 12.79], [8.32, 3.83, 14.11], [6.24, 6.0, 14.11], [5.41, 3.1, 14.06], [4.16, 8.16, 14.1], [3.32, 5.26, 14.08], [2.47, 2.37, 14.09], [7.5, 0.93, 14.09], [1.24, 7.45, 14.13], [0.38, 4.55, 14.13], [-0.45, 1.67, 14.1], [-0.86, 9.62, 14.1], [-1.71, 6.73, 14.15], [-3.8, 8.9, 14.12], [-1.29, 5.06, 15.33], [-3.38, 7.23, 15.33], [6.66, 4.31, 15.29], [5.39, 9.41, 15.31], [4.6, 6.51, 15.29], [3.76, 3.59, 15.25], [8.72, 2.13, 15.31], [2.5, 8.65, 15.32], [1.69, 5.78, 15.3], [0.77, 2.87, 15.28], [5.85, 1.38, 15.27], [-0.42, 7.93, 15.33], [-2.53, 10.12, 15.27], [7.92, 5.53, 16.53], [5.82, 7.71, 16.5], [5.01, 4.79, 16.47], [3.74, 9.88, 16.52], [2.92, 6.98, 16.51], [2.09, 4.09, 16.44], [7.09, 2.62, 16.49], [0.82, 9.15, 16.51], [0.0, 6.27, 16.5], [-0.86, 3.37, 16.49], [4.16, 1.9, 16.44], [-2.11, 8.43, 16.49], [1.23, 1.2, 16.46], [4.25, 8.82, 9.57]], "top_of_the_easiest_route_A": [[5.29, 10.16, 20.67], [9.23, 3.09, 20.64], [7.95, 5.56, 20.82], [6.76, 7.88, 20.67], [-2.85, 10.26, 20.67], [1.11, 3.15, 20.68], [-0.32, 5.43, 20.66], [-1.41, 7.91, 20.64], [-0.14, 10.37, 20.66], [3.84, 3.27, 20.67], [2.39, 5.57, 20.67], [1.18, 7.92, 20.71], [2.51, 10.25, 20.71], [6.53, 3.37, 20.66], [5.17, 5.69, 20.64], [3.86, 7.93, 20.71], [-1.74, 6.81, 17.89], [-3.87, 8.96, 17.81], [6.26, 5.95, 17.87], [-0.41, 1.74, 17.83], [4.16, 8.18, 17.8], [3.39, 5.27, 17.8], [8.43, 3.88, 17.87], [7.55, 0.94, 17.8], [1.25, 7.51, 17.8], [0.48, 4.67, 17.81], [5.47, 3.04, 17.79], [-0.9, 9.64, 17.83], [2.5, 2.42, 17.76], [-3.46, 7.29, 18.78], [5.38, 9.48, 18.75], [4.62, 6.47, 18.8], [8.8, 2.2, 18.81], [2.51, 8.69, 18.97], [1.76, 5.81, 18.75], [6.7, 4.22, 18.77], [5.82, 1.37, 18.75], [-0.46, 7.97, 18.8], [-1.16, 5.14, 18.77], [3.79, 3.55, 18.68], [-2.59, 10.16, 18.69], [0.88, 2.96, 18.69], [-4.26, 8.4, 1.1], [-0.23, 1.31, 1.11], [-1.6, 3.64, 1.14], [-2.89, 6.07, 1.15], [-1.56, 8.41, 1.11], [2.5, 1.34, 1.09], [1.11, 3.66, 1.11], [-0.2, 6.02, 1.1], [1.12, 8.41, 1.13], [5.18, 1.37, 1.1], [3.82, 3.7, 1.11], [2.49, 6.03, 1.14], [3.87, 8.39, 1.13], [7.89, 1.32, 1.1], [6.52, 3.72, 1.14], [5.22, 6.08, 1.1], [-2.94, 7.61, 3.34], [1.13, 0.57, 3.31], [-0.24, 2.9, 3.33], [-1.58, 5.25, 3.35], [-0.22, 7.62, 3.34], [3.84, 0.56, 3.34], [2.48, 2.92, 3.34], [1.14, 5.26, 3.33], [2.5, 7.61, 3.31], [6.56, 0.55, 3.3], [5.21, 2.9, 3.34], [3.86, 5.27, 3.32], [5.23, 7.62, 3.3], [9.28, 0.55, 3.31], [7.92, 2.9, 3.33], [6.59, 5.26, 3.32], [-1.58, 6.84, 5.54], [-2.96, 9.2, 5.54], [1.13, 2.13, 5.56], [-0.21, 4.48, 5.55], [1.14, 6.85, 5.55], [-0.26, 9.2, 5.52], [3.83, 2.13, 5.54], [2.5, 4.5, 5.55], [3.87, 6.82, 5.52], [2.47, 9.19, 5.53], [6.55, 2.11, 5.54], [5.22, 4.45, 5.53], [6.59, 6.81, 5.54], [5.22, 9.18, 5.52], [9.29, 2.11, 5.55], [7.95, 4.46, 5.56], [-0.2, 6.07, 7.76], [-1.64, 8.41, 7.76], [2.43, 1.37, 7.8], [1.2, 3.75, 7.79], [2.56, 6.05, 7.76], [1.09, 8.45, 7.77], [5.14, 1.35, 7.74], [3.89, 3.7, 7.75], [5.29, 5.94, 7.72], [3.84, 8.41, 7.62], [7.9, 1.31, 7.76], [6.59, 3.63, 7.78], [-2.91, 6.0, 7.76], [-4.34, 8.37, 7.76], [-0.26, 1.31, 7.77], [-1.54, 3.64, 7.77], [1.21, 5.4, 9.94], [-0.38, 7.7, 9.93], [3.57, 0.58, 9.96], [2.76, 3.14, 9.94], [2.1, 8.02, 10.22], [6.31, 0.83, 9.94], [6.76, 4.99, 9.93], [5.32, 7.2, 10.04], [-4.64, 9.77, 9.96], [8.19, 2.68, 9.95], [-1.48, 5.19, 9.93], [-3.0, 7.53, 9.93], [0.03, 2.89, 9.94], [8.75, 2.16, 11.8], [6.66, 4.39, 11.82], [5.9, 1.41, 11.8], [4.59, 6.54, 11.8], [3.72, 3.61, 11.67], [2.97, 0.67, 11.86], [2.57, 8.72, 11.93], [1.63, 5.75, 11.86], [0.76, 2.86, 11.81], [5.43, 9.46, 11.78], [-0.39, 7.93, 11.92], [-1.3, 5.08, 11.92], [-3.32, 7.26, 11.9], [-0.89, 3.36, 12.78], [7.9, 5.58, 12.83], [7.09, 2.69, 12.73], [5.84, 7.75, 12.79], [4.93, 4.82, 12.65], [4.22, 1.92, 12.63], [3.78, 9.93, 12.84], [2.92, 6.98, 12.79], [2.05, 4.04, 12.69], [1.27, 1.17, 12.76], [0.86, 9.17, 12.84], [-0.01, 6.22, 12.82], [-2.05, 8.42, 12.81], [8.35, 3.86, 14.12], [6.27, 6.04, 14.12], [5.43, 3.13, 14.06], [4.2, 8.21, 14.11], [3.36, 5.3, 14.07], [2.5, 2.42, 14.07], [7.53, 0.97, 14.12], [1.26, 7.48, 14.13], [0.41, 4.58, 14.12], [-0.42, 1.7, 14.1], [-0.83, 9.66, 14.11], [-1.68, 6.76, 14.16], [-3.77, 8.93, 14.12], [-1.27, 5.08, 15.34], [-3.36, 7.26, 15.34], [6.68, 4.34, 15.3], [5.41, 9.44, 15.31], [4.63, 6.54, 15.3], [3.78, 3.62, 15.23], [8.74, 2.16, 15.32], [2.53, 8.68, 15.32], [1.71, 5.8, 15.3], [0.81, 2.91, 15.27], [5.86, 1.42, 15.28], [-0.39, 7.94, 15.34], [-2.5, 10.14, 15.27], [7.94, 5.55, 16.53], [5.84, 7.73, 16.5], [5.02, 4.82, 16.47], [3.76, 9.9, 16.52], [2.93, 7.0, 16.51], [2.11, 4.11, 16.44], [7.11, 2.64, 16.49], [0.84, 9.17, 16.51], [0.02, 6.28, 16.5], [-0.84, 3.39, 16.49], [4.18, 1.92, 16.44], [-2.1, 8.45, 16.49], [1.24, 1.22, 16.45], [3.62, 7.55, 9.33]]}, "notes_on_the_results": {"doubts": ["For N as an interstitial, at the interface: its lowest form also has Ir of the clean cell over 0.7 Å from any site, as when the guest pushes an atom aside or takes its place, or the other material flexes."]}, "run_times": ["search for forms and paths on the learned potential PET-MAD, 18 runs (108 to 185 atoms): 2 to 3,229 s each on 8 vCPUs (AMD EPYC, Intel Xeon).", "search for forms and paths on the learned potential PET-MAD (185 atoms): 11,969 s on 16 vCPUs (AMD EPYC).", "r²SCAN relaxations of forms, paths and saddles in the DFT code, 54 runs (184 to 185 atoms): 354 to 7,135 s each on 16 vCPUs (AMD EPYC, AMD EPYC 9755, Intel Xeon, Intel Xeon 6975P-C, Intel Xeon Platinum 8488C).", "r²SCAN single point, with a search for lower electronic states, in the DFT code (184 atoms): 1,152 s on 16 vCPUs (AMD EPYC).", "PBEsol stresses of the perfect crystal, for its lattice, in the DFT code (1 atoms): 5 s on 16 vCPUs (AMD EPYC).", "PBEsol single point, with a search for lower electronic states, in the DFT code, 6 runs (108 to 185 atoms): 26 to 34 s each on one H100.", "RPBE stresses of the perfect crystal, for its lattice, in the DFT code (1 atoms): 5 s on 16 vCPUs (AMD EPYC).", "RPBE single point, with a search for lower electronic states, in the DFT code, 6 runs (108 to 185 atoms): 23 to 37 s each on one H100.", "r²SCAN single point, with a search for lower electronic states, in the DFT code, 17 runs (108 to 185 atoms): 39 to 69 s each on one H100.", "r²SCAN single point, with a search for lower electronic states, in the DFT code, 2 runs (108 to 184 atoms): 49 to 69 s each on one H200.", "PBEsol single point, with a search for lower electronic states, in the DFT code, 2 runs (108 to 184 atoms): 20 to 37 s each on one H200.", "RPBE single point, with a search for lower electronic states, in the DFT code, 2 runs (108 to 184 atoms): 27 to 37 s each on one H200.", "r²SCAN relaxations of forms, paths and saddles in the DFT code, 4 runs (108 to 109 atoms): 293 to 2,140 s each on 8 vCPUs (AMD EPYC, Intel Xeon)."]}